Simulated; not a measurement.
{"formula": "Ag6InGa8", "space_group": "R-3", "property": "plasma frequency and Fermi velocity", "method": {"name": "r²SCAN", "program": "The DFT code and BoltzTraP2 26.3.1", "known_error": "In our tests on 28 metals, its plasma frequencies missed the measured ones by 13% in the median and were mostly too high, most of all in the magnets Fe and FeSn, at 1.7 and 2.6 times the measured."}, "notes": ["BoltzTraP2 interpolated the bands from 2940 irreducible k-points. The sums over the Fermi surface are at 300 K, without spin–orbit coupling. The plasma frequency is Drude's, unscreened. All electrons are taken to have one mean free path λ, which isn't calculated. Correlations that make electrons heavier are left out."], "values": {"plasma_frequency_eV": 5.34, "rms_fermi_velocity_1e5_m_per_s": 8.14, "resistivity_times_mean_free_path_1e-16_ohm_m2": 15.1, "lowest_plasma_frequency_eV": 4.01, "highest_plasma_frequency_eV": 5.89, "resistivity_times_mean_free_path_along_best_axis_1e-16_ohm_m2": 12.7, "resistivity_times_mean_free_path_along_worst_axis_1e-16_ohm_m2": 23.8}, "structure": {"cell": {"a": 7.687, "c": 16.113}, "sites": [["Ag", "18f", 0.0431, 0.2392, 0.6418], ["In", "3a", 0, 0, 0], ["Ga", "6c", 0, 0, 0.2243], ["Ga", "18f", 0.0032, 0.6632, 0.1918]], "relaxed_in": "r²SCAN", "starting_structure": "a calculated one from the Alexandria database"}, "ground_state": {"method": "r²SCAN", "program": "dft", "energy_above_hull_meV_per_atom": 66, "magnetic_order": "none"}, "notes_on_the_results": {"notes": ["The plasma frequency is 5.89 eV in the ab plane and 4.01 along c, with a root mean square of 5.34. On their own k-mesh, these sums have 0.30 states per eV and atom at the Fermi level.", "The resistivity times λ is 12.7 × 10⁻¹⁶ Ω m² in the ab plane and 23.8 along c, with a harmonic mean of 15.1."]}, "run_times": {"this_property": ["r²SCAN single point with band energies, 12 runs (15 atoms, 162 k-points): from 12 s (bands at 56 k-points) to 76 s (bands at 525 k-points) on 16 vCPUs, summing to 8.9 min.", "BoltzTraP2, band interpolation and Boltzmann transport, 5 runs (15 atoms, 5 bands): from 7 s (56 irreducible k-points) to 63 s (2,940 irreducible k-points) on 4 vCPUs, summing to 99 s.", "Together these used 2.5 vCPU-hours."]}}